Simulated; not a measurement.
{"series": "Ions by the loss of Me from IrMeX, in the gas", "what_changes": "the ligand X", "about": "These values are gathered from the members' own records, and the series may have further members that aren't given here. A pair of members is compared in the methods that have both. The methods disagree on it if two put it in opposite orders, each by more than any stated margin, and it's otherwise too close to tell if one is within that margin. Signs are counted likewise. A percentage is null where the mean size is within the margin. Agreement between methods doesn't show that they're right.", "quantities": [{"quantity": "the threshold at 0 K of dissociative attachment, with the electron on what is lost, in eV", "methods_and_checks": ["A threshold is the least energy that an electron has to bring for the parts at rest, with no barrier or resonance calculated, and a negative one means that the step gives out energy. Single points in PySCF, in a triple-zeta basis with diffuse functions (quadruple zeta for CCSD(T)), on ωB97X-D3(BJ) structures, with a shared spin–orbit shift and, unless the value is vertical, zero-point energy. A member may never have been made. Each ion has the lowest form that any start reached. Other isomers weren't searched for, and may lie lower. Thresholds of attachment aren't checked against measurements."], "members": [{"member": "e⁻ + IrMe2 → IrMe + CH3⁻ (X = Me)", "ωB97M-V": 2.55, "PBE0-D3(BJ)": 2.76, "r²SCAN-D4": 2.73, "B2GP-PLYP-D3(BJ)": 2.68, "CCSD(T)": 2.55}, {"member": "e⁻ + IrMeF → IrF + CH3⁻ (X = F)", "note": "IrMeF has 1 further Ir–H contact at a bonding distance (1.93 Å). The spin–orbit shift, which is only rough for a transition metal's ions, is 0.38 eV for this value. The quartet of IrMeF lies too close to its doublet to be sure of its spin.", "ωB97M-V": 2.7, "PBE0-D3(BJ)": 2.93, "r²SCAN-D4": 2.91, "B2GP-PLYP-D3(BJ)": 2.91, "CCSD(T)": 2.85}, {"member": "e⁻ + IrMeCl → IrCl + CH3⁻ (X = Cl)", "note": "The quartet of IrMeCl lies too close to its doublet to be sure of its spin.", "ωB97M-V": 2.55, "PBE0-D3(BJ)": 2.76, "r²SCAN-D4": 2.76, "B2GP-PLYP-D3(BJ)": 2.73, "CCSD(T)": 2.63}], "agreement": {"margin": 0.05, "all methods": {"on_each_member's_sign": {"agree": 3, "disagree": 0}, "on_each_pair's_order": {"agree": 2, "disagree": 0, "too_close_to_tell": 1}}, "PBE0-D3(BJ) against ωB97M-V": {"on_each_member's_sign": {"agree": 3, "disagree": 0}, "on_each_pair's_order": {"agree": 2, "disagree": 0, "too_close_to_tell": 1}, "mean_difference": 0.217, "mean_absolute_difference_as_percent_of_the_mean_size": 8.3, "mean_absolute_difference_in_changes_between_members_as_percent_of_their_mean_size": 13.3}, "r²SCAN-D4 against ωB97M-V": {"on_each_member's_sign": {"agree": 3, "disagree": 0}, "on_each_pair's_order": {"agree": 2, "disagree": 0, "too_close_to_tell": 1}, "mean_difference": 0.2, "mean_absolute_difference_as_percent_of_the_mean_size": 7.7, "mean_absolute_difference_in_changes_between_members_as_percent_of_their_mean_size": 20.0}, "B2GP-PLYP-D3(BJ) against ωB97M-V": {"on_each_member's_sign": {"agree": 3, "disagree": 0}, "on_each_pair's_order": {"agree": 2, "disagree": 0, "too_close_to_tell": 1}, "mean_difference": 0.173, "mean_absolute_difference_as_percent_of_the_mean_size": 6.7, "mean_absolute_difference_in_changes_between_members_as_percent_of_their_mean_size": 53.3}, "CCSD(T) against ωB97M-V": {"on_each_member's_sign": {"agree": 3, "disagree": 0}, "on_each_pair's_order": {"agree": 2, "disagree": 0, "too_close_to_tell": 1}, "mean_difference": 0.0767, "mean_absolute_difference_as_percent_of_the_mean_size": 2.9, "mean_absolute_difference_in_changes_between_members_as_percent_of_their_mean_size": 100.0}}}, {"quantity": "the threshold at 0 K of dissociative ionisation, in eV", "methods_and_checks": ["A threshold is the least energy that an electron has to bring for the parts at rest, with no barrier or resonance calculated, and a negative one means that the step gives out energy. Single points in PySCF, in a triple-zeta basis with diffuse functions (quadruple zeta for CCSD(T)), on ωB97X-D3(BJ) structures, with a shared spin–orbit shift and, unless the value is vertical, zero-point energy. A member may never have been made. Each ion has the lowest form that any start reached. Other isomers weren't searched for, and may lie lower. The check that follows covers only the members that are marked as within it. On 16 measured thresholds of dissociative ionisation (of halomethanes, three hydrides and three carbonyls), ωB97M-V is off by a mean of 0.25 eV (2.1%), which passes the limit of 3% that was set beforehand, as do its trends."], "members": [{"member": "e⁻ + IrMe2 → IrMe⁺ + CH3 + 2 e⁻ (X = Me)", "ωB97M-V": 10.9, "PBE0-D3(BJ)": 10.9, "r²SCAN-D4": 10.9, "B2GP-PLYP-D3(BJ)": 10.97, "CCSD(T)": 10.94}, {"member": "e⁻ + IrMeF → IrF⁺ + CH3 + 2 e⁻ (X = F)", "note": "IrMeF has 1 further Ir–H contact at a bonding distance (1.93 Å). The quartet of IrMeF lies too close to its doublet to be sure of its spin.", "ωB97M-V": 12.09, "PBE0-D3(BJ)": 12.2, "r²SCAN-D4": 12.27, "B2GP-PLYP-D3(BJ)": 12.29, "CCSD(T)": 12.28}, {"member": "e⁻ + IrMeCl → IrCl⁺ + CH3 + 2 e⁻ (X = Cl)", "note": "The quartet of IrMeCl lies too close to its doublet to be sure of its spin.", "ωB97M-V": 11.62, "PBE0-D3(BJ)": 11.65, "r²SCAN-D4": 11.68, "B2GP-PLYP-D3(BJ)": 11.77, "CCSD(T)": 11.71}], "agreement": {"margin": 0.05, "all methods": {"on_each_member's_sign": {"agree": 3, "disagree": 0}, "on_each_pair's_order": {"agree": 3, "disagree": 0}}, "PBE0-D3(BJ) against ωB97M-V": {"on_each_member's_sign": {"agree": 3, "disagree": 0}, "on_each_pair's_order": {"agree": 3, "disagree": 0}, "mean_difference": 0.0467, "mean_absolute_difference_as_percent_of_the_mean_size": 0.4, "mean_absolute_difference_in_changes_between_members_as_percent_of_their_mean_size": 9.2}, "r²SCAN-D4 against ωB97M-V": {"on_each_member's_sign": {"agree": 3, "disagree": 0}, "on_each_pair's_order": {"agree": 3, "disagree": 0}, "mean_difference": 0.08, "mean_absolute_difference_as_percent_of_the_mean_size": 0.7, "mean_absolute_difference_in_changes_between_members_as_percent_of_their_mean_size": 15.1}, "B2GP-PLYP-D3(BJ) against ωB97M-V": {"on_each_member's_sign": {"agree": 3, "disagree": 0}, "on_each_pair's_order": {"agree": 3, "disagree": 0}, "mean_difference": 0.14, "mean_absolute_difference_as_percent_of_the_mean_size": 1.2, "mean_absolute_difference_in_changes_between_members_as_percent_of_their_mean_size": 10.9}, "CCSD(T) against ωB97M-V": {"on_each_member's_sign": {"agree": 3, "disagree": 0}, "on_each_pair's_order": {"agree": 3, "disagree": 0}, "mean_difference": 0.107, "mean_absolute_difference_as_percent_of_the_mean_size": 0.9, "mean_absolute_difference_in_changes_between_members_as_percent_of_their_mean_size": 12.6}}}, {"quantity": "the threshold at 0 K of dissociative attachment, with the electron on what remains, in eV", "methods_and_checks": ["A threshold is the least energy that an electron has to bring for the parts at rest, with no barrier or resonance calculated, and a negative one means that the step gives out energy. Single points in PySCF, in a triple-zeta basis with diffuse functions (quadruple zeta for CCSD(T)), on ωB97X-D3(BJ) structures, with a shared spin–orbit shift and, unless the value is vertical, zero-point energy. A member may never have been made. Each ion has the lowest form that any start reached. Other isomers weren't searched for, and may lie lower. Thresholds of attachment aren't checked against measurements."], "members": [{"member": "e⁻ + IrMe2 → IrMe⁻ + CH3 (X = Me)", "note": "In the reference determinant of B2GP-PLYP-D3(BJ), IrMe⁻ is a mixture of spins (⟨S²⟩ is 0.98, against 0.75 for a pure doublet), which makes B2GP-PLYP-D3(BJ) less sure.", "ωB97M-V": 1.63, "PBE0-D3(BJ)": 1.61, "r²SCAN-D4": 1.51, "B2GP-PLYP-D3(BJ)": 1.6, "CCSD(T)": 1.39}, {"member": "e⁻ + IrMeF → IrF⁻ + CH3 (X = F)", "note": "IrMeF has 1 further Ir–H contact at a bonding distance (1.93 Å). The quartet of IrMeF lies too close to its doublet to be sure of its spin.", "ωB97M-V": 1.14, "PBE0-D3(BJ)": 1.13, "r²SCAN-D4": 0.99, "B2GP-PLYP-D3(BJ)": 1.11, "CCSD(T)": 1.0}, {"member": "e⁻ + IrMeCl → IrCl⁻ + CH3 (X = Cl)", "note": "The quartet of IrMeCl lies too close to its doublet to be sure of its spin. The doublet of IrCl⁻ lies too close to its quartet to be sure of its spin.", "ωB97M-V": 0.84, "PBE0-D3(BJ)": 0.84, "r²SCAN-D4": 0.68, "B2GP-PLYP-D3(BJ)": 0.81, "CCSD(T)": 0.69}], "agreement": {"margin": 0.05, "all methods": {"on_each_member's_sign": {"agree": 3, "disagree": 0}, "on_each_pair's_order": {"agree": 3, "disagree": 0}}, "PBE0-D3(BJ) against ωB97M-V": {"on_each_member's_sign": {"agree": 3, "disagree": 0}, "on_each_pair's_order": {"agree": 3, "disagree": 0}, "mean_difference": -0.01, "mean_absolute_difference_as_percent_of_the_mean_size": 0.8, "mean_absolute_difference_in_changes_between_members_as_percent_of_their_mean_size": 2.5}, "r²SCAN-D4 against ωB97M-V": {"on_each_member's_sign": {"agree": 3, "disagree": 0}, "on_each_pair's_order": {"agree": 3, "disagree": 0}, "mean_difference": -0.143, "mean_absolute_difference_as_percent_of_the_mean_size": 11.9, "mean_absolute_difference_in_changes_between_members_as_percent_of_their_mean_size": 5.1}, "B2GP-PLYP-D3(BJ) against ωB97M-V": {"on_each_member's_sign": {"agree": 3, "disagree": 0}, "on_each_pair's_order": {"agree": 3, "disagree": 0}, "mean_difference": -0.03, "mean_absolute_difference_as_percent_of_the_mean_size": 2.5, "mean_absolute_difference_in_changes_between_members_as_percent_of_their_mean_size": 0.0}, "CCSD(T) against ωB97M-V": {"on_each_member's_sign": {"agree": 3, "disagree": 0}, "on_each_pair's_order": {"agree": 3, "disagree": 0}, "mean_difference": -0.177, "mean_absolute_difference_as_percent_of_the_mean_size": 14.7, "mean_absolute_difference_in_changes_between_members_as_percent_of_their_mean_size": 12.7}}}]}